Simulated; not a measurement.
{"formula": "Ce3InC", "space_group": "Pm-3m", "property": "magnetic ground state among collinear orders", "method": {"name": "r²SCAN", "program": "dft", "known_error": "On compounds of Ce, Yb and the actinides in our tests, it told rightly whether a magnet has a net moment or is an antiferromagnet in 29 of 41, and gave moments to 30 of 43 that have no magnetic order."}, "notes": ["The moments are spins alone, and a site's is that within a sphere whose radius is about 0.4 of its atom's shortest bond.", "The polarisation is averaged over about 0.1 eV.", "r²SCAN leaves the 4f electron of trivalent Ce at the Fermi level, which can make an insulator a metal. A partly filled 4f shell has several states in r²SCAN, and a calculation can end in one that is up to 0.1 eV per atom above the lowest.", "r²SCAN can give a metal moments that are too large, or that the real one lacks, and can choose the wrong order.", "The moment on Ce is the spin alone, without the orbital moment, which opposes the spin and is usually larger."], "caution": "Some of these results are doubtful; see the notes after them.", "values": {"magnetic_order": "ferromagnetic", "kind_of_order_is_decided_in_this_method": true, "net_moment_μB_per_formula_unit": 2.57, "magnetisation_T": 0.23, "site_moments_μB": {"Ce": 0.74, "In": -0.13, "C": -0.12}, "spin_polarisation_at_fermi_level_percent": 53, "list_of_orders": [{"order": "parallel spins", "energy_meV_per_magnetic_atom": 0}, {"order": "spins opposed in 1/4 of the Ce–Ce pairs at 3.57 Å and half of the bridged Ce–Ce pairs at 5.05 Å", "energy_meV_per_magnetic_atom": 9.7}, {"order": "spins opposed in 1/3 of the Ce–Ce pairs at 3.57 Å and 1/3 of the bridged Ce–Ce pairs at 5.05 Å", "energy_meV_per_magnetic_atom": 13.9}]}, "structure": {"cell": {"a": 5.045}, "sites": [["Ce", "3c", 0, 0.5, 0.5], ["In", "1a", 0, 0, 0], ["C", "1b", 0.5, 0.5, 0.5]], "relaxed_in": "r²SCAN", "starting_structure": "a measured one from the Crystallography Open Database"}, "ground_state": {"method": "r²SCAN", "program": "dft", "energy_above_hull_meV_per_atom": 0}, "notes_on_the_results": {"notes": ["By their coarse meshes of k-points, the list's energies can be several meV off.", "Learned potentials relaxed some other structures of this formula and put them higher, and DFT didn't calculate them, so one may still be lower.", "This is the lowest state found from seven collinear starts. The list's distances and energies, per Ce, are from rougher runs with fewer k-points, on the structure relaxed from parallel spins. With the two compared states relaxed and with the full k-points, the best other state of short period lies 13.2 meV per Ce higher. An order that turns over less often, as with two layers up and two down, lies closer to parallel spins, at +9.2 meV per Ce with the full k-points, but isn't counted as the best other state. The list leaves out further states, from +16.2 up."]}}